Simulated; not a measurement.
{"formula": "SrCaAgBi", "space_group": "F-43m", "property": "Seebeck coefficient against doping and temperature", "of": {"carriers": "holes"}, "method": {"name": "Boltzmann equation at a constant relaxation time, on HSE06's bands with spin–orbit coupling, as our own script fitted them to its levels and r²SCAN's", "program": "The DFT code and BoltzTraP2 26.3.1", "known_error": "In our tests on five undoped semimetals at 300 K, it had the wrong sign in two, and missed the measured coefficients by 8 to 79 μV/K, while it gave another, Fe₂VAl, a false gap of about 1 eV. In later tests with the DFT code on ScAs and WSi₂, whose bands overlap by over 1 eV, it had the right signs, and missed their small coefficients by up to 7 μV/K. In our tests on 16 doped crystals with gaps under 1 eV in r²SCAN, it missed 66 measured coefficients by 20 μV/K in the median, and nine in ten by under 70."}, "notes": ["BoltzTraP2 interpolated the bands from 460 k-points that symmetry leaves distinct, and misses further points near the edges by about 4 meV.", "Each mass is that of one parabolic band with as many holes and the same conductivity or Seebeck coefficient. Those are of the holes alone, and count the undoped crystal's own among them.", "While one sign of carrier conducts, the coefficient depends on how the relaxation time changes with energy, and not on its length. The second set of values has scattering in proportion to the density of states, which in doped crystals missed measurements by more, nearly always falling short, and sometimes had the wrong sign.", "Doping only moves the Fermi level in the static crystal's bands, which is crude at 10²¹ per cm³. Phonon drag and polarons are left out, and whether the crystal can be so doped or so heated isn't calculated.", "The remaining notes are on the crystal's structure and ground state.", "The ground state's two gaps alone don't show whether spin–orbit coupling has inverted the bands."], "caution": "Some of these results are doubtful; see the notes after them.", "values": {"net_doping_per_cm3": [1e+18, 1e+19, 1e+20, 1e+21], "seebeck_coefficient_microvolt_per_K": {"300 K": [8, 90, 99, 35], "600 K": [-28, -7, 117, 66], "900 K": [-32, -24, 46, 89]}, "seebeck_coefficient_with_scattering_by_density_of_states_microvolt_per_K": {"300 K": [-31, 25, 34, 24], "600 K": [-4, 2, 45, 43], "900 K": [12, 14, 36, 57]}, "conductivity_over_relaxation_time_1e18_per_ohm_m_s": {"300 K": [4.5, 5.1, 19, 130], "600 K": [16, 16, 21, 130], "900 K": [33, 33, 35, 120]}, "undoped_seebeck_coefficient_microvolt_per_K": {"300 K": -3, "600 K": -30, "900 K": -33}, "undoped_seebeck_coefficient_with_scattering_by_density_of_states_microvolt_per_K": {"300 K": -38, "600 K": -5, "900 K": 11}, "undoped_conductivity_over_relaxation_time_1e18_per_ohm_m_s": {"300 K": 4.5, "600 K": 16, "900 K": 33}, "undoped_carriers_of_each_sign_per_cm3": {"300 K": 7.7e+18, "600 K": 4.1e+19, "900 K": 1.1e+20}, "fermi_level_below_the_valence_band_top_eV": {"300 K": [-0.03, -0.01, 0.07, 0.28], "600 K": [-0.02, -0.02, 0.04, 0.28], "900 K": [-0.01, -0.01, 0.03, 0.27]}, "conductivity_mass_in_electron_masses": {"300 K": [0.1, 0.1, 0.15, 0.21], "600 K": [0.15, 0.16, 0.17, 0.22], "900 K": [0.19, 0.19, 0.19, 0.23]}, "seebeck_mass_in_electron_masses": {"300 K": [0.68, 0.68, 0.79, 1.2], "600 K": [0.91, 0.91, 0.99, 1.1], "900 K": [1.1, 1.1, 1.1, 1.1]}, "highest_power_factor_over_relaxation_time_1e10_W_per_m_K2_s": {"300 K": 27, "600 K": 73, "900 K": 100}, "doping_at_that_power_factor_per_cm3": {"300 K": 4e+20, "600 K": 5e+20, "900 K": 7e+20}, "seebeck_coefficient_at_that_power_factor_microvolt_per_K": {"300 K": 72, "600 K": 106, "900 K": 106}, "with_a_coefficient_of_at_least_100_microvolt_per_K": {"highest_power_factor_over_relaxation_time_1e10_W_per_m_K2_s": {"300 K": 19}, "doping_at_that_power_factor_per_cm3": {"300 K": 1e+20}, "seebeck_coefficient_at_that_power_factor_microvolt_per_K": {"300 K": 100}}, "gap_of_these_bands_eV": 0.05}, "structure": {"cell": {"a": 7.789}, "sites": [["Sr", "4a", 0, 0, 0], ["Ca", "4b", 0.5, 0.5, 0.5], ["Ag", "4c", 0.25, 0.25, 0.25], ["Bi", "4d", 0.75, 0.75, 0.75]], "relaxed_in": "r²SCAN+rVV10", "starting_structure": "a calculated one from the Alexandria database"}, "ground_state": {"method": "r²SCAN+rVV10", "program": "dft", "energy_above_hull_meV_per_atom": 102, "magnetic_order": "none"}, "notes_on_the_results": {"notes": ["The bands are r²SCAN's, corrected by a fit to HSE06's own levels at 73 k-points. Near the edges the fit misses a point that is left out of it by about 17 meV, on average.", "The bands have a gap of 0.05 eV, against a gap of 0.06 eV in r²SCAN with spin–orbit coupling. A narrow gap or an overlap can change much with the method, and these results with it.", "Within 0.3 eV of their top, the valence bands have maxima at a point near k = (0.54, 0.5, 0.44) (4 valleys, in one spin–orbit branch). Here k is in the reciprocal axes of the conventional cell. Near the conduction band's bottom the fit misses one of HSE06's own levels by 65 meV. Valleys with a barrier of under 15 meV between them count as one. Where the coupling parts the spins, a valley that is named for a point may lie beside it.", "The undoped crystal's own electrons and holes change the coefficient by 10 μV/K or more up to 10¹⁹ per cm³ at 300 K, up to 10²⁰ at 600 K and up to 10²⁰ at 900 K, and the second set's often at heavier doping and lower temperature too. Those values, of which some even have their sign reversed, hang on the gap, and on giving electrons and holes the same relaxation time.", "The undoped values hang on the gap, and the coefficient above all on the assumption that electrons and holes have the same relaxation time. At 900 K the two sets disagree even in its sign, so the bands alone don't settle it.", "The highest power factor is sought among the dopings of 10¹⁷ to 10²¹ per cm³ that give the coefficient the carriers' own sign, and leave the Fermi level within 0.5 eV of the gap. At 300 K its coefficient is under 100 μV/K in size, so the carriers' own conduction of heat would leave a poor thermoelectric.", "The remaining notes are on the crystal's structure and ground state.", "In r²SCAN+rVV10, a gap as narrow as this crystal's is often half the real one, or less."]}, "run_times": {"this_property": ["r²SCAN single point, 2 runs (4 atoms): 7 s (4×4×4 k-mesh) and 8 s (7×7×7 k-mesh) on 4 vCPUs (AMD EPYC).", "r²SCAN single point with band energies, 6 runs (4 atoms, 6×6×6 k-mesh): from 9 s (bands at 19 k-points) to 11 s (bands at 51 k-points) on 4 vCPUs (AMD EPYC), summing to 60 s.", "r²SCAN+SOC single point with band energies, 2 runs (4 atoms, 6×6×6 k-mesh): 17 s (bands at 8 k-points) and 22 s (bands at 20 k-points) on 4 vCPUs (Intel Xeon).", "r²SCAN+SOC single point with band energies, 5 runs (4 atoms, 6×6×6 k-mesh): from 11 s (bands at 85 k-points) to 28 s (bands at 127 k-points) on 16 vCPUs (Intel Xeon), summing to 99 s.", "Gaussian-process model of a hybrid's correction to the bands, 4 runs: 2 to 4 s each on 4 vCPUs (AMD EPYC), summing to 12 s.", "HSE06+SOC single point with band energies, 3 runs (4 atoms, 4×4×4 k-mesh, light settings): from 94 s (bands at 20 k-points) to 2.9 min (bands at 25 k-points) on 16 vCPUs (Intel Xeon), summing to 6.5 min.", "BoltzTraP2, band interpolation and Boltzmann transport (4 atoms, 8 bands, 460 irreducible k-points): 15 s on 4 vCPUs (AMD EPYC).", "BoltzTraP2, band interpolation and search for valleys (4 atoms, 8 bands, 460 irreducible k-points): 16 s on 4 vCPUs (AMD EPYC).", "Together these used 2.4 vCPU-hours."]}}